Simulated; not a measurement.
{"formula": "NaTl2ScI6", "space_group": "R3", "property": "electric field gradients and quadrupole couplings", "method": {"name": "r²SCAN+rVV10", "program": "dft", "known_error": "In our tests on 74 crystals, 83 quadrupole couplings of various elements lay typically 10% from the measured ones, and within 25% four times in five, though small ones can be far off."}, "notes": ["The gradients are for atoms at rest. Vzz is the tensor's principal value of largest size. A coupling is the size of eQVzz/h, for the isotope's tabulated quadrupole moment Q (Stone, IAEA, INDC(NDS)-0833, 2021). A site's number counts its element's sites in the structure's order.", "Spin–orbit coupling is left out, which can move the gradients at and beside Tl and I. In our tests it moved some heavy elements' by next to nothing, and Bi's in Bi₂Se₃ by over half.", "We haven't compared a gradient at Tl1 and Tl2 with measurement, so the known error doesn't cover it.", "The remaining notes are on the crystal's structure and ground state.", "The gap of a halide in r²SCAN+rVV10 is typically 25 to 35% too narrow, by our tests.", "With spin–orbit coupling a gap in r²SCAN+rVV10 is usually too narrow, so it needn't be nearer the real one than the gap without."], "values": {"sites": {"Na": {"Vzz_1e21_V_per_m2": 0.145, "asymmetry": 0.0, "isotope": "23Na", "quadrupole_coupling_size_MHz": 0.364, "highest_NQR_line_MHz": 0.182}, "Tl1": {"Vzz_1e21_V_per_m2": 5.59, "asymmetry": 0.0}, "Tl2": {"Vzz_1e21_V_per_m2": 5.53, "asymmetry": 0.0}, "Sc": {"Vzz_1e21_V_per_m2": 0.169, "asymmetry": 0.0, "isotope": "45Sc", "quadrupole_coupling_size_MHz": 0.9, "highest_NQR_line_MHz": 0.193}, "I1": {"Vzz_1e21_V_per_m2": 15.6, "asymmetry": 0.42, "Vzz_axis": "towards a neighbouring Sc", "isotope": "127I", "quadrupole_coupling_size_MHz": 259, "highest_NQR_line_MHz": 75.4}, "I2": {"Vzz_1e21_V_per_m2": 16.6, "asymmetry": 0.41, "Vzz_axis": "towards a neighbouring Sc", "isotope": "127I", "quadrupole_coupling_size_MHz": 277, "highest_NQR_line_MHz": 80.5}}}, "structure": {"cell": {"a": 8.276, "c": 19.822}, "sites": [["Na", "3a", 0, 0, 0], ["Tl", "3a", 0, 0, 0.2145], ["Tl", "3a", 0, 0, 0.7256], ["Sc", "3a", 0, 0, 0.5043], ["I", "9b", 0.0256, 0.6074, 0.2563], ["I", "9b", 0.0877, 0.3493, 0.09]], "relaxed_in": "r²SCAN+rVV10", "starting_structure": "a calculated one from the Alexandria database"}, "ground_state": {"method": "r²SCAN+rVV10", "program": "dft", "energy_above_hull_meV_per_atom": 36, "magnetic_order": "none"}, "notes_on_the_results": {"notes": ["By Löwdin's projections, I1's p orbital along the axis of Vzz holds 1.75 electrons, and the two across it 1.82 each on average; I2's p orbital along the axis of Vzz holds 1.74 electrons, and the two across it 1.82 each on average. These counts move charge from anions to cations, so they compare only between sites with like neighbours, and to about 0.03 electron. In our tests an imbalance of under 0.2 electron followed the gradient poorly."]}, "run_times": {"this_property": ["r²SCAN+rVV10 single point with electric field gradients (10 atoms, 5×5×5 k-mesh): 26 s on 4 vCPUs (AMD EPYC).", "r²SCAN+rVV10 single point (10 atoms, 5×5×5 k-mesh): 74 s on 4 vCPUs (Intel Xeon).", "Together these used 6.7 vCPU-minutes."]}}